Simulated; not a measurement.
{"formula": "CuIrTe4", "space_group": "C2/m", "property": "band gap", "method": {"name": "HSE06, without phonons or spin–orbit coupling, but for the values that name the coupling", "program": "dft", "known_error": "In our tests HSE06 closed several narrow gaps, of up to 0.3 eV, and an optical one of 0.75 eV. A zero can also be false where the real crystal has a lower symmetry."}, "notes": ["The calculation keeps the crystal's symmetry, so it could miss a gap that needs orbitals or charges to order, or atoms to pair."], "values": {"band_gap_eV": 0.0, "band_gap_with_spin_orbit_eV": 0.0}, "structure": {"cell": {"a": 12.417, "b": 3.988, "c": 6.997, "beta": 122.8}, "sites": [["Cu", "2a", 0, 0, 0], ["Ir", "2d", 0, 0.5, 0.5], ["Te", "4i", 0.1192, 0, 0.4343], ["Te", "4i", 0.3576, 0, 0.055]], "relaxed_in": "r²SCAN+rVV10", "starting_structure": "a calculated one from the Alexandria database"}, "ground_state": {"method": "r²SCAN+rVV10", "program": "dft", "energy_above_hull_meV_per_atom": 42, "band_gap_eV": 0.0, "band_gap_with_spin_orbit_eV": 0.0, "magnetic_order": "none"}, "notes_on_the_results": {"notes": ["When HSE06 is made self-consistent with spin–orbit coupling, there is still no gap."]}, "run_times": {"this_property": ["HSE06 single point with band energies (6 atoms, 108 k-points, bands at 7 k-points): 20 s on 16 vCPUs (AMD EPYC).", "HSE06 single point (6 atoms, 108 k-points): 16 s on 16 vCPUs (AMD EPYC).", "r²SCAN+SOC single point with band energies (6 atoms, 200 k-points, with a search for the band edges over many further k-points): 21 s on 16 vCPUs (AMD EPYC).", "HSE06+SOC single point with band energies (6 atoms, 108 k-points, bands at 4 k-points): 3.0 min on 16 vCPUs (AMD EPYC).", "r²SCAN single point, 2 runs (6 atoms): 8 s (72 k-points) and 28 s (640 k-points) on 4 vCPUs (AMD EPYC).", "r²SCAN single point with band energies (6 atoms, 300 k-points, bands at 432 k-points): 11 s on 16 vCPUs (AMD EPYC).", "Together these used 69 vCPU-minutes."]}}